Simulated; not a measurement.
{"formula": "Sc2RuAg", "space_group": "Fm-3m", "property": "Mössbauer parameters", "of": {"nucleus": "99Ru"}, "method": {"name": "r²SCAN", "program": "dft", "known_error": "In our tests its isomer shifts missed 11 measured ones by 0.06 mm/s on average, of a range of 1.9."}, "notes": ["The parameters are for atoms at rest. Velocities are for the γ ray of 89.4 keV.", "The isomer shift is against Ru metal, from the density at the nucleus by a straight line that is fitted to the measured shifts of 11 sites. Four of those are complex ions, which we calculated in salts of our own choice."], "structure": {"cell": {"a": 6.582}, "sites": [["Sc", "8c", 0.25, 0.25, 0.25], ["Ru", "4a", 0, 0, 0], ["Ag", "4b", 0.5, 0.5, 0.5]], "relaxed_in": "r²SCAN", "starting_structure": "a calculated one from the Materials Project"}, "values": {"sites": {"Ru": {"isomer_shift_mm_per_s": 0.06, "quadrupole_coupling_mm_per_s": 0}}}, "ground_state": {"method": "r²SCAN", "program": "dft", "energy_above_hull_meV_per_atom": 80, "magnetic_order": "none"}, "notes_on_the_results": {"notes": ["By Löwdin's projections, Ru's d orbitals hold 7.68 electrons. These counts move charge from anions to cations, so they compare only between sites with like neighbours, and to about 0.03 electron.", "The remaining notes are on the crystal's structure and ground state.", "The crystal lies 80 meV per atom above another structure of this formula, one from OQMD in space group P4/mmm."]}, "run_times": {"this_property": ["r²SCAN single point with electric field gradients, 2 runs (4 atoms): 7 s (18×18×18 k-mesh) and 20 s (24×24×24 k-mesh) on 4 vCPUs (AMD EPYC).", "r²SCAN single point (4 atoms, 14×14×14 k-mesh): 8 s on 4 vCPUs (AMD EPYC).", "Together these used 2.3 vCPU-minutes."]}}